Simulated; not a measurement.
{"formula": "SrSnF4", "space_group": "P4/nmm", "property": "dielectric response", "method": {"name": "r²SCAN perturbation theory for the field, and r²SCAN+rVV10 finite displacements for the vibrations, at 0 K", "program": "dft", "known_error": "In our tests against measurements, in r²SCAN, electronic permittivities of main-group and closed-shell compounds were typically 4% too high (65 crystals), and static ones from 20 to 40 were 16% off (20, mostly measured at room temperature)."}, "notes": ["The indices and the reflectance, at normal incidence, hold well below the gap and above the vibrations, and the polarisability is by Clausius and Mossotti's relation. A single permittivity is a mean over directions, and the single index and the reflectance follow from the mean electronic permittivity. The principal indices are listed lowest first, and the birefringence is their spread.", "Tensors have x along a and y in the plane of a and b, and a Born tensor is that of the atom at its site's listed position, with a row for each direction of the field. An element's sites are numbered in the structure's order.", "The listed frequencies are harmonic, at Γ and transverse, with each degenerate set given once. Stability away from Γ wasn't calculated.", "The values leave out spin–orbit coupling.", "The remaining notes are on the crystal's structure and ground state.", "The gap of a halide in r²SCAN+rVV10 is typically 25 to 35% too narrow, by our tests."], "caution": "The crystal's structure or ground state is in some doubt; see the notes after the results.", "values": {"static_permittivity": 22.3, "electronic_permittivity": 3.08, "ionic_permittivity": 19.2, "refractive_index": 1.76, "principal_refractive_indices": [1.669, 1.797, 1.797], "birefringence": 0.128, "reflectance_below_the_gap": 0.075, "electronic_polarisability_Å3_per_formula_unit": 8.99, "static_permittivity_tensor": [[29.2, 0, 0], [0, 29.2, 0], [0, 0, 8.36]], "electronic_permittivity_tensor": [[3.23, 0, 0], [0, 3.23, 0], [0, 0, 2.79]], "born_charges_e": [{"site": "Sr", "mean": 2.63, "tensor": [[2.55, 0, 0], [0, 2.55, 0], [0, 0, 2.78]]}, {"site": "Sn", "mean": 3.06, "tensor": [[3.33, 0, 0], [0, 3.33, 0], [0, 0, 2.53]]}, {"site": "F1", "mean": -1.31, "tensor": [[-1.29, 0, 0], [0, -1.29, 0], [0, 0, -1.36]]}, {"site": "F2", "mean": -1.3, "tensor": [[-1.0, 0, 0], [0, -1.0, 0], [0, 0, -1.9]]}, {"site": "F3", "mean": -1.54, "tensor": [[-0.68, 0, 0], [0, -2.91, 0], [0, 0, -1.02]]}], "infrared_active_frequencies_cm-1": [55, 80, 115, 143, 255, 265, 340, 362, 438], "permittivity_that_each_adds": [4.37, 4.8, 0.75, 7.48, 0.96, 0.12, 0.06, 0.54, 0.09], "other_optical_frequencies_cm-1": [33, 58, 74, 105, 157, 173, 231, 236, 269, 308, 322, 369, 476], "highest_polar_longitudinal_frequency_cm-1": 480}, "structure": {"origin_choice": 2, "cell": {"a": 4.232, "c": 10.268}, "sites": [["Sr", "2c", 0.25, 0.25, 0.1224], ["Sn", "2c", 0.25, 0.25, 0.628], ["F", "2a", 0.75, 0.25, 0], ["F", "2c", 0.25, 0.25, 0.8291], ["F", "4f", 0.75, 0.25, 0.303]], "relaxed_in": "r²SCAN+rVV10", "starting_structure": "a calculated one from the Materials Cloud three-dimensional crystals database, as copied in the data set Massive Atomic Diversity"}, "ground_state": {"method": "r²SCAN+rVV10", "program": "dft", "energy_above_hull_meV_per_atom": 15, "magnetic_order": "none"}, "notes_on_the_results": {"notes": ["Of the 19.2 that the ions add to the mean permittivity, 7.48 comes from the vibration at 143 cm⁻¹ (kinetic energy 65% F and 35% Sn), 4.80 from that at 80 cm⁻¹ (98% F) and 4.37 from that at 55 cm⁻¹ (57% Sr, 23% Sn and 20% F). The polar vibrations' mean frequency, weighted by what each adds and taken over inverse squares, is 85 cm⁻¹.", "The lowest optical vibration's kinetic energy is 50% F, 34% Sn and 16% Sr, and the highest one's 85% F and 13% Sn.", "The structure's symmetry forbids piezoelectricity.", "The remaining notes are on the crystal's structure and ground state.", "Learned potentials relaxed some other structures of this formula and put them higher, and DFT didn't calculate them, so one may still be lower."]}, "run_times": {"this_property": ["r²SCAN+rVV10 finite-difference Γ-point phonons with their ground state (12 atoms, 64 k-points): 19 s on 16 vCPUs (AMD EPYC).", "r²SCAN DFPT permittivity and Born charges with their ground state (12 atoms, 64 k-points, 64-point k-mesh for the density and further k-points of its own for the field's response): 9 s on 16 vCPUs (Intel Xeon).", "Together these used 7.5 vCPU-minutes."]}}